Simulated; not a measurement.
{"formula": "Y7Zn2Te2", "space_group": "Imm2", "property": "a calculation that gave no result", "of": {"calculation": "the spins' linear response", "settings": {"transition": "Curie", "functional": "r2SCAN"}}, "method": {"name": "the spins' linear response, for the crystal as relaxed in r²SCAN", "program": "dft"}, "caution": "The crystal's structure or ground state is in some doubt; see the notes after the results.", "structure": {"cell": {"a": 4.112, "b": 15.442, "c": 9.709}, "sites": [["Y", "2a", 0, 0, 0], ["Y", "4d", 0, 0.1258, 0.411], ["Y", "4d", 0, 0.3158, 0.617], ["Y", "4d", 0, 0.3575, 0.2536], ["Zn", "4d", 0, 0.2371, 0.9199], ["Te", "2a", 0, 0, 0.663], ["Te", "2b", 0, 0.5, 0.7597]], "relaxed_in": "r²SCAN", "starting_structure": "a calculated one from the Alexandria database"}, "ground_state": {"method": "r²SCAN", "program": "dft", "energy_above_hull_meV_per_atom": 0, "magnetic_order": "ferromagnetic", "kind_of_order_is_decided_in_this_method": false}, "notes_on_the_results": {"notes": ["The calculation in r²SCAN gave no ordering temperature. The order doesn't hold on the finer mesh, since some of its spins turn over, so there are no values.", "The remaining notes are on the crystal's structure and ground state.", "The magnetic order is undecided, since the lowest states are too close to rank with confidence. DFT often gives a metal weak moments that the real one lacks, so this one's may not be real.", "In its magnetic order, a distortion shifts atoms by up to 0.02 Å, which is averaged out in the structure that is given."]}, "run_times": {"this_calculation": ["r²SCAN single point (22 atoms, 36 k-points, spin-polarised, light settings): 30 s on 16 vCPUs (AMD EPYC).", "r²SCAN single point with exchange couplings (22 atoms, 180 k-points, spin-polarised): 2.1 h on 32 vCPUs (AMD EPYC).", "Together these used 67 vCPU-hours."]}}